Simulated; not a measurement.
{"material": "amorphous Si₉₅Li₅ oxide", "family": "silicate glasses and oxynitrides", "design": {"base": "Si", "second": "Li", "second_percent": 5, "third": null, "third_percent": 0, "fourth": null, "fourth_percent": 0, "nitrogen": 0}, "nominal_atomic_percent": {"Li": 1.71, "O": 65.81, "Si": 32.48}, "method": "One cell of this glass, which learned potentials quenched from the melt and DFT then relaxed. One cell's values scatter about the glass's. Springs kept the hot anions from pairing. So fast a quench leaves more disorder than a real glass has, and the composition may really crystallise or unmix. VASP then calculated the cells in r²SCAN+rVV10 at one k-point, without spin. A cell counts as relaxed if no force is over 0.15 eV/Å. A learned potential proposes how the ions follow a strain or a field, and directions in which it slides are pinned. That can leave one cell's modulus a fifth too high. The moduli are Voigt's averages, an upper bound. Neighbours are counted within 1.32 times the cation's usual distance to its three nearest anions, and their means are over the cations. The mean bond length averages each kind of bond's median. The formation energy is from the elements' crystals and molecules, whose runs had their own cutoff and k-meshes, with no correction. The electrons' responses are plain r²SCAN's. The spectrum is of independent electrons on a finer mesh, with the empty bands raised by HSE06's shift. Tauc's line is fitted where α is 30,000 to 200,000 per cm, and no gap is given where it ends well below the cells' lowest transitions. The index is at 633 nm, from ε∞ in a finite field, with that spectrum's dispersion.", "check_against_measurements": {"summary": "Against measurements on dense films and bulk glasses of oxides and oxynitrides, this method's mean error, and its root-mean-square error in a change, were: density 1% low and 5% (45 cases); Young's modulus 18% low and 21% (29 cases); index 1% high and 3% (34 cases); dielectric constant κ 3% low and 37% (76 cases); Tauc gap 13% low and 23% (31 cases, and 1 with no value). Over amorphous materials of all sorts, they were 1% high and 2% for 50 bond lengths, and 1% high and 13% for 53 coordination numbers. No formation energy or thermal conductivity was compared.", "properties": {"density": {"bar": "met", "least_change_taken_as_resolved": "12%"}, "Young's modulus": {"bar": "missed, with an error in a change of 21% (23% among films), against a bar of 11% and 64% for predicting no change", "least_change_taken_as_resolved": "26%"}, "refractive index": {"bar": "missed, with an error in a change of 4.1% among films, against a bar of 3.5% and 19% for predicting no change", "least_change_taken_as_resolved": "7%"}, "dielectric constant κ": {"bar": "missed, with an error in a change of 37% (45% among films), against a bar of 15% and 90% for predicting no change", "least_change_taken_as_resolved": "45%"}, "Tauc gap": {"bar": "missed, with an error in a change of 23%, against a bar of 9% and 39% for predicting no change", "least_change_taken_as_resolved": "26%"}, "mean bond length": {"bar": "missed, with an error in a change of 2.7% among films, against a bar of 2% and 22% for predicting no change", "least_change_taken_as_resolved": "4%"}, "mean coordination number": {"bar": "missed, with an error in a change of 13% (15% among films), against a bar of 10% and 69% for predicting no change", "least_change_taken_as_resolved": "17%"}}}, "atoms_in_the_cell": {"O": 66, "Si": 33}, "density_g_per_cm3": 2.281, "youngs_modulus_gpa": 65.097, "mean_coordination": 4.0, "mean_bond_length_angstrom": 1.621, "formation_energy_ev_per_atom": -2.965, "bulk_modulus_gpa": 28.68, "shear_modulus_gpa": 29.017, "failures": [], "structure_from_the_learned_potential": {"cubic_cell_side_angstrom": 11.332, "positions_angstrom": {"O": [[0.123, 1.228, 4.479], [2.143, 9.719, 6.77], [5.824, 8.677, 8.45], [2.13, 7.407, 2.311], [4.185, 3.102, 5.137], [11.018, 7.075, 3.053], [7.086, 8.813, 6.133], [10.757, 3.359, 6.015], [8.496, 2.64, 1.004], [4.613, 6.43, 1.553], [1.072, 4.964, 2.072], [8.437, 10.271, 4.437], [9.533, 6.194, 10.019], [6.804, 6.813, 11.124], [1.137, 5.089, 7.162], [6.57, 10.931, 9.474], [1.665, 2.594, 2.998], [2.457, 7.214, 6.218], [1.989, 6.933, 8.875], [6.858, 3.722, 5.073], [10.864, 5.799, 5.223], [10.436, 2.993, 2.731], [6.511, 0.915, 1.483], [6.75, 7.844, 2.216], [9.129, 1.327, 5.326], [7.301, 9.363, 0.139], [8.259, 4.438, 2.965], [10.491, 7.876, 8.283], [8.969, 0.59, 2.553], [11.019, 1.172, 7.276], [8.036, 7.231, 7.995], [2.592, 5.898, 11.298], [11.305, 10.327, 8.635], [2.463, 9.189, 4.229], [3.425, 9.594, 1.673], [9.777, 4.894, 0.915], [8.912, 9.715, 9.403], [4.357, 10.749, 7.888], [1.565, 2.72, 0.409], [6.97, 1.128, 3.991], [5.952, 3.175, 2.689], [3.687, 5.401, 7.683], [9.877, 5.336, 7.6], [3.11, 0.553, 5.771], [4.998, 4.81, 11.004], [0.119, 6.841, 0.523], [4.367, 7.213, 10.096], [2.259, 8.607, 10.873], [6.039, 5.708, 3.613], [2.212, 11.308, 0.071], [4.349, 10.037, 10.437], [4.496, 7.95, 3.532], [0.265, 0.873, 1.613], [9.002, 7.479, 0.926], [0.305, 8.359, 5.341], [5.789, 6.634, 6.666], [0.293, 1.155, 10.077], [6.141, 5.665, 8.928], [5.567, 1.445, 6.078], [9.192, 7.826, 4.907], [9.445, 9.776, 6.798], [5.686, 3.872, 7.297], [2.049, 0.571, 8.216], [4.506, 1.038, 3.496], [8.505, 0.295, 11.195], [3.446, 4.024, 1.662]], "Si": [[9.265, 3.745, 1.904], [10.619, 1.764, 5.807], [0.469, 0.526, 8.566], [8.562, 9.162, 5.581], [4.233, 1.445, 5.066], [2.746, 7.179, 10.278], [2.947, 11.061, 7.168], [9.46, 6.628, 8.474], [0.224, 1.833, 2.966], [7.827, 10.416, 10.362], [8.431, 0.504, 4.107], [2.294, 6.178, 7.464], [5.656, 3.071, 5.934], [3.065, 9.915, 0.102], [5.289, 5.395, 7.594], [5.242, 10.082, 9.069], [5.516, 6.971, 2.772], [10.994, 4.868, 6.521], [10.679, 7.27, 4.616], [8.136, 1.08, 1.217], [3.123, 8.554, 2.896], [5.915, 1.557, 2.852], [1.872, 8.617, 5.63], [10.032, 9.43, 8.266], [7.465, 7.9, 0.775], [1.083, 1.158, 0.195], [6.672, 7.831, 7.344], [9.93, 6.351, 0.234], [6.774, 4.275, 3.561], [5.592, 6.165, 10.324], [0.795, 6.561, 1.98], [3.884, 5.251, 0.745], [1.898, 3.601, 1.762]]}}, "structure_relaxed_by_dft": {"cubic_cell_side_angstrom": 11.302, "positions_angstrom": {"O": [[0.114, 1.191, 4.474], [2.114, 9.703, 6.763], [5.798, 8.642, 8.43], [2.141, 7.392, 2.316], [4.174, 3.102, 5.127], [10.983, 7.069, 3.031], [7.048, 8.797, 6.112], [10.739, 3.339, 5.984], [8.48, 2.652, 0.989], [4.616, 6.402, 1.576], [1.08, 4.955, 2.093], [8.404, 10.246, 4.41], [9.512, 6.177, 9.989], [6.806, 6.783, 11.109], [1.125, 5.073, 7.147], [6.56, 10.912, 9.422], [1.668, 2.574, 3.014], [2.447, 7.199, 6.204], [1.984, 6.914, 8.86], [6.85, 3.701, 5.079], [10.834, 5.783, 5.197], [10.418, 2.978, 2.728], [6.48, 0.939, 1.44], [6.747, 7.836, 2.218], [9.086, 1.333, 5.296], [7.267, 9.347, 0.127], [8.254, 4.431, 2.975], [10.471, 7.836, 8.233], [8.934, 0.594, 2.525], [10.966, 1.16, 7.263], [8.009, 7.209, 7.968], [2.597, 5.868, 11.285], [11.282, 10.291, 8.617], [2.452, 9.181, 4.226], [3.435, 9.58, 1.673], [9.766, 4.901, 0.928], [8.89, 9.663, 9.372], [4.338, 10.717, 7.853], [1.552, 2.713, 0.425], [6.934, 1.135, 3.952], [5.936, 3.198, 2.68], [3.674, 5.378, 7.672], [9.832, 5.3, 7.567], [3.078, 0.564, 5.746], [5.009, 4.781, 10.997], [0.147, 6.828, 0.508], [4.364, 7.184, 10.084], [2.257, 8.582, 10.858], [6.045, 5.713, 3.645], [2.211, 11.281, 0.064], [4.346, 10.014, 10.406], [4.497, 7.949, 3.542], [0.265, 0.85, 1.617], [9.004, 7.492, 0.911], [0.29, 8.342, 5.325], [5.77, 6.596, 6.641], [0.276, 1.156, 10.058], [6.134, 5.645, 8.907], [5.546, 1.413, 6.045], [9.146, 7.798, 4.887], [9.421, 9.748, 6.769], [5.666, 3.835, 7.3], [2.037, 0.589, 8.197], [4.471, 1.053, 3.457], [8.495, 0.301, 11.143], [3.448, 3.994, 1.68]], "Si": [[9.253, 3.743, 1.904], [10.577, 1.746, 5.792], [0.457, 0.527, 8.55], [8.525, 9.141, 5.557], [4.205, 1.443, 5.033], [2.742, 7.151, 10.266], [2.927, 11.043, 7.146], [9.43, 6.598, 8.44], [0.228, 1.809, 2.968], [7.811, 10.39, 10.316], [8.392, 0.506, 4.077], [2.284, 6.16, 7.448], [5.645, 3.043, 5.93], [3.065, 9.894, 0.103], [5.274, 5.364, 7.581], [5.228, 10.059, 9.033], [5.517, 6.963, 2.789], [10.96, 4.847, 6.491], [10.637, 7.253, 4.593], [8.109, 1.093, 1.187], [3.123, 8.547, 2.899], [5.882, 1.575, 2.812], [1.854, 8.601, 5.621], [10.012, 9.393, 8.235], [7.458, 7.893, 0.774], [1.075, 1.151, 0.2], [6.643, 7.804, 7.318], [9.922, 6.348, 0.23], [6.77, 4.276, 3.574], [5.594, 6.138, 10.309], [0.805, 6.552, 1.977], [3.89, 5.221, 0.766], [1.895, 3.588, 1.781]]}}, "run_times": ["melt and quench on the learned potential PET-MAD-S 1.6 (with VASP's single points, to correct its pressure), 4 runs (99 to 102 atoms): 5,007 to 5,578 s each on 4 vCPUs (AMD EPYC, Intel Xeon).", "r²SCAN+rVV10 relaxation in VASP, 6 runs (99 to 102 atoms): 277 to 746 s each on 16 vCPUs (AMD EPYC, Intel Xeon).", "r²SCAN response to a field in VASP, 4 runs (99 to 102 atoms): 1,047 to 1,710 s each on 16 vCPUs (AMD EPYC, Intel Xeon).", "r²SCAN+rVV10 force constants in VASP, 4 runs (99 to 102 atoms): 393 to 779 s each on 16 vCPUs (AMD EPYC, Intel Xeon).", "r²SCAN+rVV10 elastic constants in VASP, 6 runs (99 to 102 atoms): 708 to 1,124 s each on 16 vCPUs (AMD EPYC, Intel Xeon).", "HSE06 levels in VASP, 4 runs (99 to 102 atoms): 110 to 184 s each on 16 vCPUs (AMD EPYC, Intel Xeon).", "r²SCAN optical spectrum in VASP, 4 runs (99 to 102 atoms): 369 to 601 s each on 16 vCPUs (AMD EPYC, Intel Xeon).", "melt and quench on the learned potential PET-MAD-S 1.6, 2 runs (99 atoms): 3,436 to 9,451 s each on 4 vCPUs (AMD EPYC, Intel Xeon).", "r²SCAN response to a field in VASP (again, by damped steps, as the Born charges had missed their sum rule), 3 runs (99 to 102 atoms): 1,494 to 2,213 s each on 16 vCPUs (AMD EPYC, Intel Xeon)."]}